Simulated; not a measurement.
{"formula": "Ba(NH2)2", "space_group": "I4_1/amd", "property": "spin–orbit splittings at the band edges", "method": {"name": "r²SCAN with spin–orbit coupling", "program": "dft", "known_error": "In our tests on 11 semiconductors with no atom heavier than tellurium, r²SCAN's split-off energies were typically 5% under the measured ones (in Carrier and Wei, arXiv:cond-mat/0403409), while its gaps are usually too narrow, and its spin splittings have had only one test against measurement (Sakano et al., arXiv:1205.3005)."}, "notes": ["The bands, and so the gap, were made self-consistent with spin–orbit coupling, with no atom moved.", "The crystal has an inversion, which with time reversal keeps every level twofold, so no band's spins are split.", "Coordinates of k are in the reciprocal axes of the conventional cell.", "The remaining notes are on the crystal's structure and ground state.", "The gap in r²SCAN is typically 20 to 30% too narrow, by our tests."], "caution": "The crystal's structure or ground state is in some doubt; see the notes after the results.", "values": {"r²SCAN_gap_without_the_coupling_eV": 2.54, "r²SCAN_gap_with_the_coupling_eV": 2.52, "valence_top_at": "zone-boundary point k = (0, 0, 1)", "conduction_bottom_at": "Γ", "valence_spin_splitting_meV": 0, "valence_spin_splitting_coefficient_α_eV_Å": 0, "conduction_spin_splitting_meV": 0, "conduction_spin_splitting_coefficient_α_eV_Å": 0}, "structure": {"origin_choice": 2, "cell": {"a": 5.842, "c": 11.877}, "sites": [["Ba", "4a", 0, 0.75, 0.125], ["N", "8e", 0, 0.25, 0.1098], ["H", "16h", 0, 0.1126, 0.5866]], "relaxed_in": "r²SCAN", "starting_structure": "a calculated one, made by putting other elements into a structure from the Materials Project or the Crystallography Open Database and relaxing it with the learned potential PET-OMat"}, "ground_state": {"method": "r²SCAN", "program": "dft", "energy_above_hull_meV_per_atom": 16, "magnetic_order": "none"}, "notes_on_the_results": {"notes": ["Without the coupling, neither edge is a threefold level that lies clear of the other bands, so no split-off energy is given.", "The remaining notes are on the crystal's structure and ground state.", "The crystal lies 16 meV per atom above another structure of this formula, one from our own calculations in space group P-1."]}, "run_times": {"this_property": ["r²SCAN+SOC single point with band energies (14 atoms, 75 k-points, with a search for the band edges over many further k-points): 7 s on 16 vCPUs (AMD EPYC)."]}}